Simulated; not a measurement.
{"formula": "Ba2FeF6", "space_group": "Cmce", "property": "band gap", "method": {"name": "HSE06, without phonons or spin–orbit coupling", "program": "dft", "known_error": "In our tests on 44 magnetic insulators of 3d metals, HSE06 missed the measured gap, mostly an edge of absorption, by 0.7 eV on average, and was usually too wide."}, "notes": ["The least direct gap is taken within one spin.", "HSE06's band edges were sought on its k-mesh, at points where the ground state's bands lie at or near their edges, and where its own levels pointed to a narrower gap. So a place that symmetry doesn't fix is usually taken from those bands, and is only rough.", "Excitations within a partly filled d shell can absorb light far below this gap.", "Coordinates of k are in the reciprocal axes of the conventional cell.", "The remaining notes are on the crystal's structure and ground state.", "r²SCAN+U can choose the wrong magnetic order, or give one to a crystal that really has none."], "caution": "The crystal's structure or ground state is in some doubt; see the notes after the results.", "structure": {"cell": {"a": 17.39, "b": 6.111, "c": 6.108}, "sites": [["Ba", "8d", 0.3395, 0, 0], ["Fe", "4a", 0, 0, 0], ["F", "8e", 0.25, 0.2454, 0.25], ["F", "16g", 0.0793, 0.1616, 0.838]], "relaxed_in": "r²SCAN+U (U = 2.5 eV on Fe)", "starting_structure": "a calculated one from the Open Quantum Materials Database"}, "values": {"band_gap_eV": 4.49, "gap_type": "between opposite spins", "valence_top_at": "near k = (0, 0, 0.33)", "conduction_bottom_at": "Γ", "least_direct_gap_eV": 4.58, "least_direct_gap_at": "Γ", "sizes_of_the_largest_moments_within_atomic_spheres_μB": {"Fe": 3.45}}, "measured": ["Measured on Ba2FeF6 (I4/mmm): ordered moment 3.46 μB (for Fe, 4.2 K)."], "ground_state": {"method": "r²SCAN+U", "program": "dft", "energy_above_hull_meV_per_atom": 49, "band_gap_eV": 3.68, "magnetic_order": "ferromagnetic", "kind_of_order_is_decided_in_this_method": false}, "notes_on_the_results": {"notes": ["The valence top is in the minority spin, and the conduction bottom in the other.", "The remaining notes are on the crystal's structure and ground state.", "The magnetic order is undecided, since the lowest states are too close to rank with confidence."]}, "run_times": {"this_property": ["HSE06 single point with band energies (18 atoms, 3×3×3 k-mesh, bands at 8 k-points, spin-polarised): 44 s on 16 vCPUs (AMD EPYC)."]}}